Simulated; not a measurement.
{"formula": "YSn3", "space_group": "Pm-3m", "property": "surface energy and work function", "of": {"face": "(1 1 1)", "termination": "YSn3, with YSn3 at 2.71 Å beneath it as cut"}, "method": {"name": "r²SCAN on a slab", "program": "dft", "known_error": "In our r²SCAN tests, work functions were 0.2 eV too low on average and up to 0.7 (37 faces of 16 crystals), and five elements' mean surface energies within 21% of measurement; compounds' are untested."}, "notes": ["The surface stress is rough: in our test on one face of a metal, it went from 0.8 to 1.9 N/m with the mesh and the thickness.", "The cut breaks 15.7 Sn–Sn (3.32 Å) and 15.7 Y–Sn (3.32 Å) bonds per nm², for the two new faces together.", "The slab is bare and stoichiometric. A learned potential (PET-OMat) chose its cut and starting positions, from which r²SCAN relaxed it. A reconstruction may have been missed, and no other thickness was tried.", "The values leave out spin–orbit coupling.", "The remaining notes are on the crystal's structure and ground state.", "The measured crystal that matches it was made under high pressure, and may be only metastable at normal pressure.", "A real form can lie above another if it is made at high pressure or temperature. DFT can also misrank two forms, as r²SCAN puts rutile above anatase, and hcp Co above bcc.", "r²SCAN puts grey tin, the reference for Sn, about 0.1 eV per atom too far below white tin, the metal (against the real difference in Mehl et al., arXiv:2010.07168). So a metal's formation energy can be about 0.1 eV too high for each Sn atom, as our fit to measured intermetallics also finds, with a wide scatter. That changes its energy above the hull only where elemental Sn is a competing phase."], "caution": "The crystal's structure or ground state is in some doubt; see the notes after the results.", "structure": {"cell": {"a": 4.696}, "sites": [["Y", "1a", 0, 0, 0], ["Sn", "3c", 0, 0.5, 0.5]], "relaxed_in": "r²SCAN", "starting_structure": "a measured one from the Crystallography Open Database", "slab": {"atoms": 24, "thickness_A": 16.3, "surface_cell": {"a": 6.64, "b": 6.64, "gamma": 60.0}}}, "values": {"surface_energy_J_per_m2": 0.44, "work_function_eV": 3.94, "tensile_surface_stress_averaged_over_directions_N_per_m": 1.5, "outer_atoms_move_out_from_slab_middle_A": {"Y": -0.23, "Sn": 0.11}}, "ground_state": {"method": "r²SCAN", "program": "dft", "energy_above_hull_meV_per_atom": 82, "magnetic_order": "none"}, "notes_on_the_results": {"notes": ["The remaining notes are on the crystal's structure and ground state.", "Another structure of this formula, one built by analogy with a form of YGe₃, in space group Cmcm, lies 77 meV per atom below the crystal."]}, "run_times": {"this_property": ["The learned potential PET-OMat, first guess at the structure, which DFT may not use (4 atoms): 11 s on 4 vCPUs (AMD EPYC).", "The learned potential PET-OMat, screening and relaxations of candidate slabs, 3 runs (at most 112 atoms): from 24 s (1 face) to 64 s (9 faces) on 16 vCPUs, summing to 2.0 min.", "r²SCAN relaxation in a fixed cell (24 atoms, 36 k-points, cell with vacuum, 5 steps): 73 s on 4 vCPUs (Intel Xeon Platinum 8259CL).", "r²SCAN single point, 3 runs: from 12 s (4 atoms, 1,944 k-points) to 97 s (8 atoms, 1,080 k-points) on 4 vCPUs, summing to 2.9 min.", "r²SCAN relaxation in a fixed cell, 5 runs (cell with vacuum): from 13 s (12 atoms, 64 k-points, 6 steps) to 70 s (40 atoms, 24 k-points, 6 steps) on 16 vCPUs (AMD EPYC), summing to 3.8 min.", "r²SCAN single point, 4 runs: from 12 s (4 atoms, 2,016 k-points) to 34 s (12 atoms, 144 k-points, cell with vacuum) on 4 vCPUs (AMD EPYC), summing to 1.8 min.", "r²SCAN single point, 4 runs (cell with vacuum): from 42 s (20 atoms, 108 k-points) to 77 s (40 atoms, 54 k-points) on 16 vCPUs (AMD EPYC), summing to 4.0 min.", "Together these used 3.0 vCPU-hours.", "These runs were for 6 cuts of its faces together."]}}